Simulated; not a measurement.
{"step": "Si• + H₂ → Si–H + H", "site": "a dangling bond on Si, backed by three Si", "place": "0.7 Å into the Si from interface 2, the lower (001) face of Si under HfO₂", "stack": "HfO₂ on Si(001)", "series": ["a molecule that passivates one dangling bond and frees an H atom (at H124, a dangling bond on Si, backed by three Si) in a stack of HfO₂ on Si(001), by the molecule", "the step X• + H₂ → X–H + H (X is the site's own atom), at the dangling bonds in a stack of HfO₂ on Si(001)"], "model": "The clean cell has 237 atoms and is 10.9 × 10.9 Å in the plane. It repeats 17 Å of Si and 14 Å of amorphous HfO₂, with no vacuum. The cell is a periodic stack of 17 Å of Si(001), at its own r²SCAN lattice in the plane, and 14 Å of amorphous HfO₂, of about 10.0 g/cm³. The channel's two faces have 24 Si–O and 4 Si–H bonds, and 2 Si–Si between their own atoms. The film has just enough oxygen to close every shell. The learned potentials NEP89 and PET-MAD melted the film and cooled it over about 160 ps, with restraints that kept the faces' chosen bonds, the layers and a small dipole, and kept it from crystallising. It was chosen from several such quenches for a clean gap and a weak field in the channel, in r²SCAN. r²SCAN made and undid 24 defects in it, to let it settle, and relaxed its atoms and its period. A real interface has many local structures, and this is only one model.", "method": "Plane-wave PAW DFT in our DFT code, with waves that fade out about a cutoff of 510 eV and end at 561, the one k-point (¼, ¼, ¼) and 0.01 eV of Gaussian smearing. A model of springs sketched routes for this step, with its possible partners and the sides from which they meet. A learned potential followed those, and proposed 3 routes. The meta-GGA r²SCAN took a single point at each one's top, and relaxed the ends of each, with all atoms free in a fixed lattice. It ran a climbing-image nudged elastic band of five inner images on 2 of them, and the one with about the lowest top is given, with a preference for the named bonds and for low ends. The screened hybrid HSE06 then relaxed that route's ends and band again. The values in the double range-separated hybrid HISS and the long-range corrected hybrid LC-ωPBE are single points on HSE06's structures. The values in r²SCAN+rVV10 and the GGA RPBE are single points on r²SCAN's structures. The periodic images of each stage's fitted dipole are removed by this study's own model of layered dielectrics. Every functional's start, top and end were solved with a search for lower electronic states. This is one step at one site of one model, and another mechanism can be lower. The energies have no vibrations, tunnelling or temperature.", "known_errors": "Against 10 measured activation energies of H₂'s reaction with dangling bonds and of the H's loss, with zero-point terms, HSE06 was 0.35 eV off on average (16% of their size). That missed our marks, but beat predicting no change between like cases. The others' mean misses were: HISS 0.36 eV (17%), r²SCAN 0.39 eV (18%). At the Si and Ge of a channel, its barriers counted from H₂ in the gas were on average 0.33 eV too low (21%), and its energies to free an H atom 0.48 eV too high (18%). Some of the measured barriers count from H₂ dissolved in the oxide, which could move that first error by 0.1 eV (6%) either way. Those are all in Si, SiGe, SiC or SiO₂, and no other material's, passivant's or step's energy was checked. In 162 cases drawn at random, a wider search from another seed found a top over 0.1 eV lower in r²SCAN for 11, by up to 1.05 eV (65% of its barrier). In 124 cases, VASP's r²SCAN barrier on the same structures differed by 0.01 eV on average (0.9%). A site alone was relaxed once from the clean stack's structure, with no search for lower forms. ", "notes": ["In HSE06 the step between the relaxed ends differs from its name, as Si6–Si14 also breaks.", "In HSE06 and r²SCAN the H that is given off ends bonded to Si6 and Hf169, and not as a free atom.", "The two paths differ in whether Si6–Si14 changes, so some of the functionals' spread may come from that."], "conventions": "The reaction energy is the end's less the start's. Each is this route's own local minimum, with the reactants or the products side by side, and their lowest form can lie well under it. Atoms keep their numbers in the clean stack, but for added ones and the site's own H, which follow those, and z runs across the layers. Each near atom is given in one periodic image, so a bond may cross the cell's edge. An IAO charge is an atom's charge in our DFT code's intrinsic atomic orbitals.", "bonds_in_HSE06": {"broken": ["Si6–Si14", "H238–H239"], "formed": ["Si6–H238", "Si6–H239", "Hf169–H239"]}, "barrier_eV": {"HSE06": 0.85, "HISS": 0.86, "LC-ωPBE": 0.83, "r²SCAN": 0.88, "r²SCAN+rVV10": 0.91, "RPBE": 0.96}, "reverse_barrier_eV": {"HSE06": 0.87, "HISS": 0.89, "LC-ωPBE": 0.84, "r²SCAN": 0.94, "r²SCAN+rVV10": 0.95, "RPBE": 0.98}, "reaction_energy_eV": {"HSE06": -0.03, "HISS": -0.03, "LC-ωPBE": -0.01, "r²SCAN": -0.06, "r²SCAN+rVV10": -0.04, "RPBE": -0.02}, "eV over the neutral dangling bond alone and H₂ in the gas": {"start": {"HSE06": 0.07, "HISS": 0.03, "LC-ωPBE": 0.05, "r²SCAN": 0.0, "r²SCAN+rVV10": -0.12, "RPBE": 0.3}, "top": {"HSE06": 0.91, "HISS": 0.89, "LC-ωPBE": 0.87, "r²SCAN": 0.88, "r²SCAN+rVV10": 0.79, "RPBE": 1.26}, "end": {"HSE06": 0.04, "HISS": 0.0, "LC-ωPBE": 0.03, "r²SCAN": -0.06, "r²SCAN+rVV10": -0.16, "RPBE": 0.28}}, "eV over the neutral passivated site alone and a free H atom": {"start": {"HSE06": -1.04, "HISS": -0.99, "LC-ωPBE": -0.9, "r²SCAN": -1.23, "r²SCAN+rVV10": -1.32, "RPBE": -1.07}, "top": {"HSE06": -0.19, "HISS": -0.13, "LC-ωPBE": -0.07, "r²SCAN": -0.35, "r²SCAN+rVV10": -0.41, "RPBE": -0.11}, "end": {"HSE06": -1.07, "HISS": -1.02, "LC-ωPBE": -0.91, "r²SCAN": -1.29, "r²SCAN+rVV10": -1.36, "RPBE": -1.1}}, "reaction_energy_between_the_separated_parts_eV": {"HSE06": 1.11, "HISS": 1.02, "LC-ωPBE": 0.94, "r²SCAN": 1.23, "r²SCAN+rVV10": 1.2, "RPBE": 1.37}, "agreement_of_the_functionals": {"spread_of_the_barrier": "0.13 eV, or 15% of HSE06's barrier", "all_give_the_reaction_energy_one_sign": true}, "paths": {"HSE06": {"distance_along_it_angstrom": [0.0, 1.19, 2.25, 3.41, 4.6, 5.61, 6.25], "uncorrected_energy_eV": [0.0, 0.1, 0.29, 0.45, 0.85, 0.02, -0.02], "lengths_angstrom": {"Si6–Si14": [2.34, 2.34, 2.31, 2.29, 2.33, 2.66, 2.66], "Si6–H238": [2.78, 2.53, 2.31, 2.05, 1.57, 1.5, 1.5], "Si6–H239": [3.4, 3.23, 3.07, 2.82, 2.04, 1.62, 1.62], "Hf169–H239": [4.05, 3.23, 2.51, 2.19, 2.11, 2.08, 2.09], "H238–H239": [0.75, 0.75, 0.76, 0.79, 1.14, 2.18, 2.22]}}, "r²SCAN": {"distance_along_it_angstrom": [0.0, 1.1, 2.43, 3.65, 4.84, 5.73, 6.64], "uncorrected_energy_eV": [0.0, 0.09, 0.34, 0.47, 0.89, 0.08, -0.05], "lengths_angstrom": {"Si6–H238": [2.82, 2.61, 2.27, 2.07, 1.58, 1.49, 1.5], "Si6–H239": [3.39, 3.25, 3.04, 2.83, 2.1, 1.64, 1.64], "Hf169–H239": [4.08, 3.35, 2.45, 2.19, 2.08, 2.06, 2.09], "H238–H239": [0.75, 0.75, 0.77, 0.79, 1.13, 2.04, 2.21]}}}, "hydrogen's_vibrations_in_r²SCAN": {"moving_atoms_with_all_others_held": ["H238", "H239"], "harmonic_modes_per_cm": {"start": [173, 230, 281, 387, 483, 4299], "top": ["574i", 352, 438, 522, 1293, 1724], "end": [460, 523, 688, 1056, 1547, 2060], "H₂ in the gas": [4437]}, "zero_point_energy_to_add_eV": {"barrier": {"H": -0.094, "D": -0.067}, "top_over_H₂_in_the_gas": {"H": -0.01, "D": 0.0}, "reverse_barrier": {"H": -0.124, "D": -0.088}, "reaction_energy": {"H": 0.03, "D": 0.021}}}, "rates": {"about": "Estimates as (kT/h) exp(−barrier/kT), with any zero-point term above, and with no entropy or tunnelling. They are for atoms that already lie as at that end, so the supply of a reactant isn't in them. A barrier under 0.15 eV has none, nor has a path with no top between its ends, or an end that is held or that lies over a dip. The isotope ratio is from the harmonic partition functions of the modes above. An error of 0.1 eV is a factor of 18 at 125 °C, and of 6 at 400 °C.", "forward at 125 °C": {"log10_per_second": {"HSE06": 3.3, "HISS": 3.2, "LC-ωPBE": 3.6, "r²SCAN": 3.0, "r²SCAN+rVV10": 2.6, "RPBE": 2.0}, "spread_in_decades": 1.6, "rate_over_that_with_D_for_every_moving_H": 3.7}, "forward at 400 °C": {"log10_per_second": {"HSE06": 7.5, "HISS": 7.4, "LC-ωPBE": 7.6, "r²SCAN": 7.3, "r²SCAN+rVV10": 7.0, "RPBE": 6.7}, "spread_in_decades": 0.9, "rate_over_that_with_D_for_every_moving_H": 2.6}, "reverse at 125 °C": {"log10_per_second": {"HSE06": 3.5, "HISS": 3.2, "LC-ωPBE": 3.9, "r²SCAN": 2.6, "r²SCAN+rVV10": 2.5, "RPBE": 2.1}, "spread_in_decades": 1.8, "rate_over_that_with_D_for_every_moving_H": 2.7}, "reverse at 400 °C": {"log10_per_second": {"HSE06": 7.6, "HISS": 7.4, "LC-ωPBE": 7.8, "r²SCAN": 7.0, "r²SCAN+rVV10": 7.0, "RPBE": 6.7}, "spread_in_decades": 1.1, "rate_over_that_with_D_for_every_moving_H": 1.9}}, "electrons_in_HSE06": {"gap of Si, eV": 1.13, "start": {"iao_charges": {"H238": -0.03, "H239": 0.04, "Si6": -0.13}, "hirshfeld_spins": {"Si6": 0.46, "Hf169": 0.07}, "localised orbitals over the valence edge of Si": [{"eV": -0.66, "spin": "up", "filling": 1.0, "largest_shares": {"Si6": 0.21, "Si13": 0.04, "Si21": 0.04, "Si7": 0.03}}, {"eV": 0.72, "spin": "down", "filling": 0.0, "largest_shares": {"Si6": 0.36, "Si13": 0.06, "Hf169": 0.06}}]}, "top": {"iao_charges": {"H238": 0.02, "H239": -0.13, "Si6": 0.08}, "hirshfeld_spins": {"H239": 0.24, "Hf169": 0.19, "Si6": 0.17, "H238": 0.12}, "localised orbitals over the valence edge of Si": [{"eV": 0.84, "spin": "down", "filling": 0.0, "largest_shares": {"H239": 0.31, "H238": 0.14, "Si6": 0.11, "Si14": 0.1}}]}, "end": {"iao_charges": {"H238": -0.07, "H239": -0.2, "Si6": 0.1}, "hirshfeld_spins": {"Si14": 0.3, "Si6": 0.12, "Si7": 0.06, "H239": 0.06}, "localised orbitals over the valence edge of Si": [{"eV": 0.34, "spin": "down", "filling": 0.0, "largest_shares": {"Si14": 0.27, "Si6": 0.1, "H239": 0.08, "Si7": 0.06}}]}}, "ends_in_HSE06": {"start": [{"atom": "H238", "bonds_angstrom": {"H239": 0.749}}, {"atom": "H239", "bonds_angstrom": {"H238": 0.749}}, {"atom": "Si6", "bonds_angstrom": {"Si13": 2.325, "Si14": 2.345, "Si7": 2.404}, "bond_angles_degrees": [106.6, 111.5, 111.6]}], "end": [{"atom": "H238", "bonds_angstrom": {"Si6": 1.498}}, {"atom": "H239", "bonds_angstrom": {"Si6": 1.623, "Hf169": 2.093}, "bond_angles_degrees": [136.2]}, {"atom": "Si6", "bonds_angstrom": {"H238": 1.498, "H239": 1.623, "Si13": 2.339, "Si7": 2.452}, "bond_angles_degrees": [76.7, 87.8, 90.5, 111.1, 121.5, 125.2]}]}, "near_atoms_in_HSE06_angstrom": {"start": {"H239": [2.87, -0.24, -0.49], "H238": [2.25, 0.15, -0.34], "Si6": [0.38, 0.52, 1.69], "Hf169": [-0.99, -1.0, -1.45], "O225": [0.49, -0.46, -2.7], "O125": [-1.29, 2.76, 0.07], "O158": [-1.88, 0.79, -1.94], "Si7": [-1.22, 2.32, 1.62], "Si13": [-0.49, -1.36, 2.73], "O152": [0.31, -2.61, -1.55], "O123": [-2.21, -2.19, -0.09], "O137": [1.2, 2.17, -1.99], "Hf147": [-0.77, 2.73, -1.85], "Si5": [-1.68, -2.87, 1.33], "O120": [-3.87, 0.3, 0.02], "Si14": [2.26, 1.35, 2.83], "O121": [3.16, 2.99, 0.17], "Si10": [-3.06, 1.43, 2.82], "Si21": [-1.8, -0.01, 4.16], "O119": [3.6, -2.79, -0.23], "Hf174": [3.49, 2.47, -1.71], "O167": [3.21, -1.65, -2.89], "O187": [3.17, 1.24, -3.38], "Si3": [3.83, 2.5, 1.55], "O155": [4.84, 0.83, -1.68], "Si24": [1.02, 2.8, 4.19], "Si1": [4.03, -3.09, 1.29], "O118": [5.03, 1.45, 1.2], "Hf212": [4.76, -0.32, -3.39]}, "top, those over 0.1 Å from the start": {"H239": [0.0, 0.0, 0.0], "H238": [1.0, 0.38, 0.39], "Si6": [0.53, 0.61, 1.88], "O225": [0.43, -0.48, -2.78], "O125": [-1.19, 2.64, 0.07], "O158": [-1.95, 0.78, -2.06], "Si14": [2.4, 1.46, 2.98]}, "end, those over 0.1 Å from the start": {"H239": [-0.85, 0.05, 0.36], "H238": [1.37, 0.18, 0.36], "Si6": [0.34, 0.39, 1.42], "O158": [-1.92, 0.82, -2.04], "Si14": [2.3, 1.37, 2.92]}}, "other_routes_in_r²SCAN": ["Its top lies 0.19 eV over the given one's."], "run_times": ["r²SCAN relaxation in our DFT code (237 atoms): 120 s on 16 vCPUs (AMD EPYC).", "r²SCAN single point with a search for lower states in our DFT code, 5 runs (236 to 238 atoms): 243 to 505 s each on 16 vCPUs (AMD EPYC, Intel Xeon).", "sketches of the reaction's routes from a model of springs: 4 s on 2 vCPUs (AMD EPYC).", "searches for saddles and their ends with a learned potential, and not DFT (238 atoms): 26 s on one shared H100.", "r²SCAN single point in our DFT code, 3 runs (238 atoms): 101 to 120 s each on 16 vCPUs (AMD EPYC, Intel Xeon).", "r²SCAN relaxation of a reaction's end in our DFT code, 7 runs (236 to 238 atoms): 210 to 461 s each on 16 vCPUs (AMD EPYC, Intel Xeon).", "r²SCAN elastic band in our DFT code, 2 runs (238 atoms): 1,949 to 2,213 s each on 32 vCPUs (AMD EPYC, Intel Xeon).", "HSE06 relaxation in our DFT code (237 atoms): 712 s on 16 vCPUs (AMD EPYC).", "HSE06 single point with a search for lower states in our DFT code (237 atoms): 1,194 s on 32 vCPUs (AMD EPYC).", "HSE06 relaxation of a reaction's end in our DFT code, 3 runs (236 to 238 atoms): 28 to 35 s each on one H200.", "HSE06 elastic band in our DFT code (238 atoms): 353 s on one H200.", "HSE06 single point with a search for lower states in our DFT code, 4 runs (236 to 238 atoms): 47 to 53 s each on one H200.", "HISS single point with a search for lower states in our DFT code, 4 runs (236 to 238 atoms): 64 to 69 s each on one H200.", "HISS single point with a search for lower states in our DFT code (237 atoms): 1,365 s on 32 vCPUs (AMD EPYC).", "RPBE single point with a search for lower states in our DFT code, 5 runs (236 to 238 atoms): 175 to 325 s each on 16 vCPUs (AMD EPYC).", "r²SCAN+rVV10 single point with a search for lower states in our DFT code, 5 runs (236 to 238 atoms): 244 to 288 s each on 16 vCPUs (AMD EPYC).", "LC-ωPBE single point with a search for lower states in our DFT code, 5 runs (236 to 238 atoms): 118 to 148 s each on one H200.", "r²SCAN displacements of hydrogen in our DFT code, 3 runs (238 atoms): 712 to 816 s each on 16 vCPUs (AMD EPYC)."]}